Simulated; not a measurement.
{"formula": "Li6BeO4", "space_group": "P6_3mc", "property": "orbital make-up of the electronic states", "method": {"name": "r²SCAN, with Löwdin's projections of the states", "program": "our DFT code", "known_error": "In our tests on 61 crystals, our DFT code and VASP agreed within 0.05 eV on a centre and 1 point on a share nine times in ten, but another choice of orbitals often changes a share by 10 to 60% of itself, and typically moves a centre by 0.1 eV, or by 0.3 for an early metal's d and 0.7 for a metal's p."}, "notes": ["Our DFT code projects the states on free atoms' orbitals, made orthogonal by Löwdin's method, and our own script averages over energy, so counts and shares are approximate.", "A shell's centre is the mean energy of the middle 80% of its filled states, over all its element's atoms, and its marks are the means around their 10% and 90% points. Its count includes its share of the bonds, so a formally empty shell has one too.", "What a shell has below the lowest energy that is counted, as in the 2s bands of N, O and F, is left out, so its count can be short.", "Energies are from the valence-band top, and states are counted down to −12 eV. A shell may have gaps between its marks, so its centre is a mean and needn't be a level. Weight in a distant band can pull a mark far out, and the centre too.", "The shares of the highest filled and the lowest empty state are means over any states that are degenerate with them. Those within 0.3 eV can differ, since a flatter band nearby can outweigh that state.", "The remaining notes are on the crystal's structure and ground state.", "The gap in r²SCAN is typically 20 to 30% too narrow, by our tests."], "caution": "Some of these results are doubtful; see the notes after them.", "values": {"filled_shells": {"O 2p": {"electrons_per_atom": 5.4, "centre_eV": -1.56, "lower_mark_eV": -3.3, "upper_mark_eV": -0.3}}, "shares_within_0.3_eV_of_the_valence_band_top_percent": {"O 2p": 98, "the rest": 2}, "shares_within_0.3_eV_of_the_conduction_band_bottom_percent": {"O 2p": 6, "the rest": 94}, "shares_of_the_highest_filled_state_percent": {"O 2p": 98, "the rest": 2}, "shares_of_the_lowest_empty_state_percent": {"O 2p": 3, "the rest": 97}}, "structure": {"cell": {"a": 6.282, "c": 4.886}, "sites": [["Li", "6c", 0.1431, 0.8569, 0], ["Li", "6c", 0.4619, 0.5381, 0.3312], ["Be", "2b", "1/3", "2/3", 0.7248], ["O", "2b", "1/3", "2/3", 0.059], ["O", "6c", 0.1895, 0.8105, 0.613]], "relaxed_in": "r²SCAN", "starting_structure": "a calculated one from the Alexandria database"}, "ground_state": {"method": "r²SCAN", "program": "our DFT code", "energy_above_hull_meV_per_atom": 15, "magnetic_order": "none"}, "notes_on_the_results": {"notes": ["The rest of the states lies in shells that aren't named, such as most elements' outer s, or in no orbital, as between the atoms. At the conduction-band bottom it is so large that the named shells are a poor description. Most metals' empty p shells aren't projected on, so their neighbours' counts and shares take in part of that weight."]}, "run_times": {"this_property": ["Our DFT code, r²SCAN single point with density of states (22 atoms, 5×5×5 k-mesh, 1,200-point k-mesh for the density of states): 7 s on 16 vCPUs (AMD EPYC)."]}}